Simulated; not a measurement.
{"formula": "La6FeCu2", "space_group": "P2_1/c", "property": "relaxed structure and formation energy", "method": {"name": "r²SCAN", "program": "dft", "known_error": "On alloys and other crystals with few anions or none in our tests, it missed measured formation enthalpies by 0.05 eV per atom and volumes by 1.5% on average. Its competing phases and elements may have used any of our builds. Put on one zero, their energies agreed within 0.13 meV per atom in nine of ten, but about one magnetic run in fifty ended in another state."}, "notes": ["A learned potential took the relaxation's first steps, and DFT finished it. No distortion of lower symmetry was looked for, except any that an order of spins or orbitals brings, so the crystal may be unstable against one.", "The hull is built from a list of measured and predicted phases of these elements, in the same method. Most of those were relaxed by a learned potential and then loosely by DFT, which in a few left the potential's cell as it was.", "In our tests the cohesive energies of 22 transition metals missed by 0.4 eV per atom on average, and a compound carries its elements' errors in proportion.", "The states at the Fermi level are averaged over about 0.1 eV.", "A label such as La1 counts that element's sites, in the structure's order.", "The formation energy is relative to double hcp La, ferromagnetic bcc Fe and fcc Cu.", "Our list of phases has no other structure of this formula, so none was compared.", "r²SCAN puts the magnetic metals Cr, Fe and Co too low in energy beside many of their compounds, so one that has been made can seem unstable, most of all where that element is among its competing phases. In our tests, the formation energies of CoSb, Co₂P, Zr₂Co, HfCo₂, FeGe, FeSi and Cr₃Si lay about 0.1 to 0.2 eV per atom above measured ones, but those of Pt's alloys with Cr or Fe (CrPt₃, FePt, FePt₃ and Fe₃Pt) lay about as far below."], "values": {"formation_energy_eV_per_atom": 0.05, "energy_above_hull_meV_per_atom": 127, "cohesive_energy_eV_per_atom": 3.95, "band_gap_eV": 0.0, "states_at_fermi_level_per_eV_per_atom": 1.03, "unenhanced_sommerfeld_coefficient_mJ_per_K2_per_mol_of_atoms": 2.44, "density_g_per_cm3": 6.28, "volume_Å3_per_atom": 29.87, "magnetic_order": "none", "kind_of_order_is_decided_in_this_method": false, "dimensions_of_bonding": 3, "is_polar": false, "nearest_neighbours_Å": {"La–Fe": 2.63, "La–Cu": 3.0}, "neighbours": {"La1": "1 Fe at 2.79 Å, 2 Cu at 3.02 and 3.03 Å and 10 La at 3.72 to 4.04 Å", "La2": "1 Fe at 2.64 Å, 2 Cu at 3.06 Å and 9 La at 3.72 to 3.96 Å", "La3": "1 Fe at 2.63 Å, 3 Cu (1 at 3.00, 1 at 3.13 and 1 at 3.58 Å) and 10 La at 3.72 to 4.14 Å", "Fe": "6 La (2 at 2.63, 2 at 2.64 and 2 at 2.79 Å) [octahedron, angles 87 to 93°]", "Cu": "7 La (6 at 3.00 to 3.13 and 1 at 3.58 Å)"}, "lowest_mixture_of_other_formulas": [{"formula": "La2Cu", "space_group": "Pnma", "share_of_atoms": 0.667, "formation_energy_eV_per_atom": -0.115, "structure_is_by_analogy": true}, {"formula": "La", "share_of_atoms": 0.222}, {"formula": "Fe", "share_of_atoms": 0.111}], "energy_above_that_mixture_meV_per_atom": 127}, "structure": {"cell": {"a": 6.933, "b": 7.366, "c": 12.309, "beta": 121.21}, "sites": [["La", "4e", 0.1151, 0.0405, 0.2524], ["La", "4e", 0.2483, 0.7024, 0.0713], ["La", "4e", 0.3608, 0.1935, 0.0613], ["Fe", "2a", 0, 0, 0], ["Cu", "4e", 0.313, 0.0884, 0.7644]], "relaxed_in": "r²SCAN", "before_relaxation": {"source": "a calculated one from the Alexandria database", "space_group": "P2_1/c", "cell": {"a": 6.887, "b": 7.445, "c": 12.185, "beta": 120.53}, "sites": [["La", "4e", 0.1122, 0.0392, 0.251], ["La", "4e", 0.2378, 0.6924, 0.0679], ["La", "4e", 0.3692, 0.1903, 0.0611], ["Fe", "2a", 0, 0, 0], ["Cu", "4e", 0.3218, 0.0984, 0.7664]]}}, "notes_on_the_results": {"notes": ["No state is clearly lower than this one, of those found from 23 collinear starts. With the full k-points, and relaxed only where that promised a gain, this state lies 0.1 meV per Fe above parallel spins. That is so slight that the simpler state is shown by convention."]}, "run_times": {"relaxation_and_ground_state": ["The learned potential PET-OMat, first guess at the structure, which DFT may not use (18 atoms): 7 s on 4 vCPUs (AMD EPYC).", "r²SCAN single point (18 atoms, 24 k-points, spin-polarised): 3.1 min on 4 vCPUs (Intel Xeon).", "r²SCAN single point, 39 runs: from 17 s (18 atoms, 96 k-points, light settings) to 6.9 min (36 atoms, 50 k-points, spin-polarised, light settings) on 16 vCPUs, summing to 96 min.", "r²SCAN relaxation, 3 runs (18 atoms): from 57 s (72 k-points, 8 steps) to 5.6 min (75 k-points, spin-polarised, 11 steps) on 16 vCPUs (Intel Xeon), summing to 11 min.", "r²SCAN single point with band energies (18 atoms, 90 k-points, bands at 159 k-points): 36 s on 16 vCPUs (AMD EPYC).", "Together these used 29 vCPU-hours."]}}